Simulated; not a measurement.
{"formula": "FeGa4Al", "space_group": "I4/mcm", "property": "optical response and colour of a metal", "method": {"name": "r²SCAN", "program": "dft", "known_error": "In our tests on 21 metals, its reflectance near 633 nm missed the measured one by 4 percentage points in the median, but by 19 to 28 in copper, TiN and AuAl₂, and in an earlier test by 38 in VN."}, "notes": ["The spectrum is that of independent particles, without local fields or spin–orbit coupling. The free electrons' damping isn't calculated, but taken as 0.1 eV. The transitions between bands are smeared by 0.1 eV, and their lifetimes, which would smooth peaks and dips, are left out.", "A reflectance is a flat surface's at normal incidence, and the colour is that of its mirror reflection in daylight. They and ε are means over polarisations. The film is free-standing and has that mean ε, and the sunlight is AM1.5G. The sphere is far smaller than the wavelength, and a value for a range is a mean over photon energy.", "These are the figures of the magnetic order that is given, and can change much with that order. The plasma energy and colour can be far off if the moments are false.", "The lowest plasmon is taken as the first energy at which ε₁ rises through zero with an ε₂ under 2, or under 5 if that zero is sharp. The strongest peak of energy loss can lie far higher. Over 8 eV ε₁ often grazes zero, so the plasmon can be many eV wide, and another zero could have counted. Its energy hasn't been tested against measurement.", "The remaining notes are on the crystal's structure and ground state.", "r²SCAN puts the magnetic metals Cr, Fe and Co too low in energy beside many of their compounds, so one that has been made can seem unstable, most of all where that element is among its competing phases.", "r²SCAN can give a metal moments that are too large, or that the real one lacks, and can choose the wrong order."], "structure": {"cell": {"a": 6.287, "c": 9.59}, "sites": [["Fe", "4a", 0, 0, 0.25], ["Ga", "16l", 0.1541, 0.6541, 0.1446], ["Al", "4c", 0, 0, 0]], "relaxed_in": "r²SCAN", "starting_structure": "a calculated one from the Alexandria database"}, "values": {"unscreened_plasma_energy_of_free_electrons_eV": 4.09, "least_unscreened_plasma_energy_over_polarisations_eV": 3.61, "polarisation_of_plasmon_and_onset": "along c", "lowest_plasmon_eV": 14.94, "interband_onset_eV": null, "reflectance_percent": {"450 nm": 62, "550 nm": 62, "633 nm": 62, "650 nm": 61}, "permittivity_at_633_nm": {"ε1": 2.1, "ε2": 35}, "interband_ε2": {"0.5 eV": 58, "0.75 eV": 44, "1 eV": 40, "1.25 eV": 30, "1.5 eV": 38, "2 eV": 34, "3 eV": 24, "5 eV": 8.2}, "colour_CIELAB": {"L*": 83, "a*": 0, "b*": 0, "C*": 0}, "sunlight_absorbed_by_an_opaque_piece_percent": 38, "daylight_through_a_10_nm_film_percent": 13, "width_of_hyperbolic_range_eV": 0.0, "absorption_of_a_small_sphere_in_water_um2_per_um3": {"400 to 700 nm": 8.6, "700 to 1350 nm": 3.2}, "mean_interband_ε2_from_800_to_2500_nm": 40}, "ground_state": {"method": "r²SCAN", "program": "dft", "energy_above_hull_meV_per_atom": 49, "magnetic_order": "ferromagnetic"}, "notes_on_the_results": {"notes": ["The free electrons' plasma energy is 4.09 eV (3.6 across c and 4.9 along c). The plasmon is given for light polarised along c, where the crystal conducts best. That polarisation's ε₁ first rises through zero at 1.29 eV, but with an ε₂ of 37 that is too damped to count as a plasmon. The lowest zero that is sharp, or has little loss, is the plasmon at 14.94 eV.", "Up to 8 eV, the mean ε₂ of the transitions between bands has a local peak of 42 at 1.6 eV. For light polarised along c, the ε₂ of the transitions between bands is already over 1 at 0.3 eV, the lowest energy that is looked at, so no onset is given. A clear window, in which it stays under 1 just above the plasmon, is looked for only where the plasmon lies under 5 eV.", "At 633 nm, by axis, ε is 11 + 31i across c and −16 + 42i along c. Depending on the polarisation, it reflects 57% across c and 72% along c, a contrast of 15 points.", "The absorption of a small sphere of it in water has no strong, clear peak between 0.5 and 5 eV, but rises to 41 μm² per μm³ by 5 eV. The sphere's plasmon needs ε₁ near −3.5 and a small ε₂.", "From 1.70 eV to 2.62 eV, ε₁ is negative for one polarisation and positive for another, and that is the widest of several such stretches. But to count as hyperbolic it has to be larger in size than ε₂ in both, and no such range is 0.05 eV wide. Within that stretch it comes nearest at 1.96 eV, where ε is 11 + 31i across c and −16 + 42i along c."]}, "run_times": {"this_property": ["r²SCAN single point with independent-particle optics (12 atoms, 8×8×8 k-mesh, 68 empty bands, spin-polarised): 18 min on 16 vCPUs (AMD EPYC)."]}}